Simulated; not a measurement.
{"formula": "Y8RuCu2", "space_group": "C2/m", "property": "electric field gradients and quadrupole couplings", "method": {"name": "r²SCAN", "program": "dft", "known_error": "In our tests on 74 crystals, none a known magnet or with a U, 83 quadrupole couplings lay typically 10% from the measured ones, but small ones can be far off, and in four salts with nearly degenerate d orbitals Fe's Mössbauer splittings were mostly 1.6 to 3 times too large."}, "notes": ["The gradients are for atoms at rest. Vzz is the tensor's principal value of largest size. A coupling is the size of eQVzz/h, for the isotope's tabulated quadrupole moment Q (Stone, IAEA, INDC(NDS)-0833, 2021). A site's number counts its element's sites in the structure's order.", "The gradients are those of the magnetic state, whose order, uneven filling of the orbitals or slight distortion can give a site a gradient or an asymmetry that the structure's symmetry forbids. Where it makes a site's atoms differ, the largest is given. An NQR line leaves out the hyperfine field of that order, which would split it."], "caution": "Some of these results are doubtful; see the notes after them.", "structure": {"cell": {"a": 17.311, "b": 5.145, "c": 6.685, "beta": 107.67}, "sites": [["Y", "4i", 0.0899, 0, 0.4374], ["Y", "4i", 0.1676, 0, 0.9758], ["Y", "4i", 0.3031, 0, 0.6779], ["Y", "4i", 0.4662, 0, 0.2031], ["Ru", "2a", 0, 0, 0], ["Cu", "4i", 0.3162, 0, 0.2809]], "relaxed_in": "r²SCAN", "starting_structure": "a calculated one from the Alexandria database"}, "values": {"sites": {"Y1": {"Vzz_1e21_V_per_m2": -4.71, "asymmetry": 0.67}, "Y2": {"Vzz_1e21_V_per_m2": -5.53, "asymmetry": 0.16}, "Y3": {"Vzz_1e21_V_per_m2": -2.17, "asymmetry": 0.84}, "Y4": {"Vzz_1e21_V_per_m2": 2.43, "asymmetry": 0.01}, "Ru": {"Vzz_1e21_V_per_m2": 4.96, "asymmetry": 0.84, "isotope": "101Ru", "quadrupole_coupling_size_MHz": 55.2, "highest_NQR_line_MHz": 15.0}, "Cu": {"Vzz_1e21_V_per_m2": -3.9, "asymmetry": 0.42, "Vzz_axis": "along b", "isotope": "63Cu", "quadrupole_coupling_size_MHz": 20.8, "highest_NQR_line_MHz": 10.7}}}, "ground_state": {"method": "r²SCAN", "program": "dft", "energy_above_hull_meV_per_atom": 32, "magnetic_order": "ferromagnetic", "kind_of_order_is_decided_in_this_method": false}, "notes_on_the_results": {"notes": ["By Löwdin's projections, Cu's d orbitals hold 9.66 electrons, and dxy + dx²−y² − (dxz + dyz)/2 − dz² is +0.01, with z along the axis of Vzz. These counts move charge from anions to cations, so they compare only between sites with like neighbours, and to about 0.03 electron. A positive imbalance makes Vzz more positive, but uneven p orbitals, which aren't counted, often outweigh it.", "At Y1, Y2, Y3, Y4 and Ru, a coarser mesh of k-points may change the gradient by up to a quarter, or by 0.04 × 10²¹ V/m² where it is small.", "Where the asymmetry is near 1, Vzz's sign and axis say little.", "The remaining notes are on the crystal's structure and ground state.", "The magnetic order is undecided, since a rougher run with opposed spins, which are slight within the atomic spheres, ended near or below parallel spins and wasn't followed up. DFT often gives a metal weak moments that the real one lacks, so this one's may not be real."]}, "run_times": {"this_property": ["r²SCAN single point with electric field gradients, 2 runs (11 atoms, spin-polarised): 47 s (320 k-points) and 2.0 min (800 k-points) on 16 vCPUs (AMD EPYC).", "r²SCAN single point (11 atoms, 320 k-points, spin-polarised): 67 s on 16 vCPUs (AMD EPYC).", "Together these used 63 vCPU-minutes."]}}